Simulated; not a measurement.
{"formula": "Co3AlO6", "space_group": "C2/m", "property": "Bader charges", "method": {"name": "r²SCAN+U (U = 2.3 eV on Co), with Bader's analysis of the density", "program": "our DFT code", "known_error": "In our tests on over 100 crystals, our DFT code's and VASP's mean charges of an element differed by 0.01 e in the median, and by about 0.3 e at most, in perchlorates, where our DFT code's match a calculation with all the electrons."}, "notes": ["Sites are numbered by element in the order of the structure's list, and are given only where an element's atoms differ by 0.05 e or more.", "A Bader charge is not an oxidation state: in a salt it's usually smaller, and in an alloy it also counts how the atoms share the space.", "Our own script averages the atoms' charges, and gives any maximum of the density on a bond between two like atoms of a non-metal or metalloid to those atoms.", "Electrons between the atoms, as in an electride, count as an atom's unless the density has a maximum there.", "The remaining notes are on the crystal's structure and ground state.", "r²SCAN+U can choose the wrong magnetic order, or give one to a crystal that really has none."], "caution": "The crystal's structure or ground state is in some doubt; see the notes after the results.", "structure": {"cell": {"a": 9.801, "b": 5.733, "c": 13.833, "beta": 90.48}, "sites": [["Co", "4e", 0.25, 0.25, 0], ["Co", "4i", 0.0119, 0, 0.8805], ["Co", "4i", 0.3313, 0, 0.7922], ["Co", "4i", 0.3398, 0, 0.547], ["Co", "8j", 0.0848, 0.2489, 0.6656], ["Al", "4i", 0.1637, 0, 0.3371], ["Al", "4i", 0.3341, 0, 0.1665], ["O", "4i", -0.0019, 0, 0.2611], ["O", "4i", 0.1631, 0, 0.5972], ["O", "4i", 0.1799, 0, 0.0797], ["O", "4i", 0.317, 0, 0.9294], ["O", "4i", 0.3329, 0, 0.4071], ["O", "4i", 0.4811, 0, 0.2541], ["O", "8j", 0.0805, 0.238, 0.4048], ["O", "8j", 0.1003, 0.2645, 0.9126], ["O", "8j", 0.2446, 0.2829, 0.7458]], "relaxed_in": "r²SCAN+U (U = 2.3 eV on Co)", "starting_structure": "a calculated one from the Materials Project"}, "values": {"mean_charges_e": {"Co": 1.56, "Al": 2.59, "O": -1.21}, "charges_of_unlike_sites_e": {"Co1": 1.57, "Co2": 1.62, "Co3": 1.46, "Co4": 1.64, "Co5": 1.53, "O1": -1.24, "O2": -0.98, "O3": -1.24, "O4": -0.94, "O5": -1.26, "O6": -1.27, "O7": -1.2, "O8": -1.19, "O9": -1.42}, "mean_basin_volumes_Å3": {"Co": 8.4, "Al": 3.1, "O": 11.5}}, "ground_state": {"method": "r²SCAN+U", "program": "our DFT code", "energy_above_hull_meV_per_atom": 109, "magnetic_order": "ferromagnetic"}, "notes_on_the_results": {"notes": ["The remaining notes are on the crystal's structure and ground state.", "In its magnetic order, a distortion strains the crystal by up to 0.3% and shifts atoms by up to 0.03 Å, which is averaged out in the structure that is given.", "The crystal comes out as a metal with its U, which suits insulators: a U favours moments, and an order of charges or orbitals that would open a gap can be missed."]}, "run_times": {"this_property": ["Our DFT code, r²SCAN+U single point with Bader charges (40 atoms, 252 k-points, spin-polarised): 26 min on 16 vCPUs (Intel Xeon)."]}}